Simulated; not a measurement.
{"formula": "C9H16B9NO", "space_group": "P-1", "property": "band gap", "method": {"name": "HSE06, without phonons or spin–orbit coupling, but for the values that name the coupling", "program": "dft", "known_error": ""}, "notes": ["HSE06's band edges were sought on its k-mesh, at points where the ground state's bands lie at or near their edges, and where its own levels pointed to a narrower gap. So a place that symmetry doesn't fix is usually taken from those bands, and is only rough.", "Coordinates of k are in the reciprocal axes of the conventional cell."], "structure": {"cell": {"a": 6.534, "b": 10.076, "c": 10.051, "alpha": 91.6, "beta": 92.28, "gamma": 106.9}, "sites": [["C", "2i", 0.0501, 0.3064, 0.3946], ["C", "2i", 0.1977, 0.4445, 0.3441], ["C", "2i", 0.3105, 0.2308, 0.9593], ["C", "2i", 0.32, 0.9022, 0.2426], ["C", "2i", 0.353, 0.2203, 0.7143], ["C", "2i", 0.3757, 0.8727, 0.371], ["C", "2i", 0.4098, 0.1912, 0.8436], ["C", "2i", 0.4285, 0.8721, 0.1357], ["C", "2i", 0.4594, 0.1874, 0.6074], ["H", "2i", 0.0274, 0.3082, 0.5009], ["H", "2i", 0.0149, 0.0578, 0.3671], ["H", "2i", 0.1387, 0.6043, 0.1654], ["H", "2i", 0.1183, 0.9053, 0.9246], ["H", "2i", 0.1616, 0.5165, 0.6223], ["H", "2i", 0.1929, 0.3762, 0.8771], ["H", "2i", 0.1925, 0.9494, 0.226], ["H", "2i", 0.2643, 0.6382, 0.9194], ["H", "2i", 0.2235, 0.2659, 0.6967], ["H", "2i", 0.2645, 0.527, 0.4187], ["H", "2i", 0.3639, 0.292, 0.2749], ["H", "2i", 0.2932, 0.8986, 0.455], ["H", "2i", 0.3446, 0.8209, 0.6711], ["H", "2i", 0.3854, 0.8938, 0.0355], ["H", "2i", 0.4122, 0.2071, 0.5069], ["H", "2i", 0.5021, 0.4893, 0.1948], ["B", "2i", 0.0473, 0.1661, 0.3145], ["B", "2i", 0.0511, 0.8115, 0.8447], ["B", "2i", 0.071, 0.583, 0.6829], ["B", "2i", 0.1055, 0.4868, 0.1937], ["B", "2i", 0.1251, 0.6537, 0.8477], ["B", "2i", 0.1283, 0.347, 0.0957], ["B", "2i", 0.1731, 0.7643, 0.7099], ["B", "2i", 0.2312, 0.2307, 0.1828], ["B", "2i", 0.3311, 0.4184, 0.2221], ["O", "2i", 0.3307, 0.1739, 0.0728], ["N", "2i", 0.205, 0.324, 0.96]], "relaxed_in": "r²SCAN+rVV10", "starting_structure": "a measured one from the Crystallography Open Database"}, "values": {"band_gap_eV": 3.83, "gap_type": "indirect, but nearly direct", "valence_top_at": "zone-boundary point k = (−0.5, 0.5, 0.5)", "conduction_bottom_at": "zone-boundary point k = (0.5, 0, 0)", "least_direct_gap_eV": 3.86, "least_direct_gap_at": "near k = (0.49, −0.37, 0.24)", "band_gap_with_spin_orbit_eV": 3.83}, "ground_state": {"method": "r²SCAN+rVV10", "program": "dft", "energy_above_hull_meV_per_atom": 229, "band_gap_eV": 3.08, "magnetic_order": "none"}, "notes_on_the_results": {"notes": ["Spin–orbit coupling doesn't change the gap in r²SCAN on this structure, and so is taken not to change HSE06's.", "The remaining notes are on the crystal's structure and ground state.", "Its volume ends 7% smaller than in the measured structure from which it began. The calculation leaves out thermal and zero-point expansion."]}, "run_times": {"this_property": ["HSE06 single point with band energies (72 atoms, 12 k-points, bands at 8 k-points): 61 s on 32 vCPUs (Intel Xeon).", "r²SCAN single point, 2 runs (72 atoms): 5 s (16 k-points) and 15 s (72 k-points) on 16 vCPUs (AMD EPYC).", "r²SCAN single point with band energies, 3 runs (72 atoms, 16 k-points): from 13 s (bands at 15 k-points) to 29 s (bands at 46 k-points) on 16 vCPUs, summing to 62 s.", "r²SCAN+SOC single point with band energies (72 atoms, 16 k-points, with a search for the band edges over many further k-points): 48 s on 16 vCPUs (Intel Xeon).", "Together these used 67 vCPU-minutes.", "Of these, the runs added for a study of the band edges with spin–orbit coupling (methods run: r²SCAN, r²SCAN+SOC) used 35 vCPU-minutes.", "A calculation may also rest on runs that weren't added for it."]}}